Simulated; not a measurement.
{"formula": "Ca3Ga2Si3O12", "space_group": "Ia-3d", "property": "refractive index and optical absorption", "method": {"name": "r²SCAN by independent particles, moved to HSE06's gap, without excitons, local fields, phonons or spin–orbit coupling", "program": "dft", "known_error": "In our tests on 54 crystals with direct gaps over 1.2 eV, it missed the refractive index measured below the gap by 3% on average, while Abbe numbers were about a quarter too high, and absorption near the edge was often only half the measured."}, "notes": ["The onsets share the error of HSE06's gap. In our tests on 19 crystals other than halides to which it gave over 6 eV, HSE06 missed the measured gap, mostly an edge of absorption, by 0.65 eV on average, and was usually too narrow.", "The remaining notes are on the crystal's structure and ground state.", "The gap in r²SCAN is typically 20 to 30% too narrow, by our tests."], "values": {"refractive_index_at_long_wavelengths": 1.75, "electronic_permittivity": 3.05, "refractive_index_at_589_nm": 1.76, "abbe_number": 69, "onset_of_direct_absorption_at_1_per_μm_eV": 7.04, "onset_above_band_gap_eV": 0.6, "onset_of_direct_absorption_at_10_per_μm_eV": 7.8, "direct_absorption_at_589_nm_per_μm": 0, "efficiency_of_an_ideal_solar_cell_0.5_μm_thick_by_direct_absorption_percent": 0.0}, "measured": ["Measured: refractive index 1.771 (at 589 nm)."], "structure": {"cell": {"a": 11.982}, "sites": [["Ca", "24c", 0.125, 0, 0.25], ["Ga", "16a", 0, 0, 0], ["Si", "24d", 0.375, 0, 0.25], ["O", "96h", 0.0388, 0.0477, 0.6542]], "relaxed_in": "r²SCAN", "starting_structure": "a calculated one from the Materials Project"}, "ground_state": {"method": "r²SCAN", "program": "dft", "energy_above_hull_meV_per_atom": 0, "magnetic_order": "none"}, "notes_on_the_results": {"notes": ["Every transition is moved up by 1.15 eV, which makes the least direct gap 6.44 eV, as in HSE06. That is also its band gap.", "The transition across r²SCAN's least direct gap, at Γ, is forbidden or nearly so: its Kane energy 2|p|²/m is under 0.01 eV. The first transition at that point whose mean Kane energy is 1 eV or more lies 0.62 eV higher.", "Direct absorption that is under 1 per μm, but can still matter in a thick piece, begins at the least direct gap of 6.44 eV.", "Up to 13 eV, the mean ε₂, smoothed, has peaks of 1.7 at 8.5 eV and 5.1 at 11.3 eV."]}, "run_times": {"this_property": ["HSE06 single point with band energies (80 atoms, 2×2×2 k-mesh, bands at 1 k-point): 51 s on 32 vCPUs (AMD EPYC).", "r²SCAN single point with independent-particle optics, 2 runs (80 atoms, 3×3×3 k-mesh): 33 s (1 k-point for the optics, 194 empty bands) and 10 min (262 empty bands) on 16 vCPUs (AMD EPYC).", "Together these used 3.3 vCPU-hours."]}}